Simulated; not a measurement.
{"step": "cyclo[CH(SiCl3)CHCHCHCH]* → (Cp)* + SiCl3*", "abbreviations": {"Cp": "cyclopentadienyl, C5H5"}, "face": "δ-Ni₂Si(100)", "about": "Part of a network of reactions for the thermal atomic layer deposition of Ni2Si on itself. The slab was cut from the crystal at rev-vdW-DF2's lattice (a = 5.016, b = 3.715, c = 7.040 Å), and is 6.9 Å thick, with its lowest 44% of atoms held and Ni outermost. In rev-vdW-DF2 it had the lowest surface energy, by only 1 to 3%, of 57 endings of 9 low-index faces that aren't polar, each in its smallest cell, at chemical potentials midway between those of the film's equilibria with its two neighbouring solids. In rev-vdW-DF2's tests of this slab with Cl, CO and an adatom, a finer k-mesh than the energies' moved an energy of adsorption by up to 0.007 eV (0.5%), a wider cell (where the site was the same) by 0.009 eV (0.7%), and more held layers by 0.07 eV (5.0%), where the percentages are of those energies' mean size. The film is taken to be this form of the crystal, though it may grow in another, or be amorphous.", "method": "Plane-wave PAW DFT in our DFT code. rev-vdW-DF2 made the structures and vibrations, from starts that learned potentials proposed, and r²SCAN+rVV10, optB88-vdW and RPBE are single points on those structures. optB88-vdW is close kin to rev-vdW-DF2, so their agreement shows little, and RPBE has no dispersion, so it binds large fragments too weakly. A star marks what is adsorbed. Each fragment is alone in its cell on a clean face, where a film that grows is crowded and rough. Energies are electronic, with no zero-point energy unless they say so. The slab is Ni48Si24, with its lowest 32 atoms held, in a cell of 1.05 nm² by 25 Å, with a dipole correction. Its k-mesh is 2×2 shifted for structures and 3×3 for energies, which are extrapolated from a Gaussian smearing of 0.2 eV. Each energy had a search for lower electronic states. rev-vdW-DF2's also tested for a magnet, and the other methods have spin only where it found one. Wavenumbers are with the slab held still, so by the reduced mass the stretch of a bond to one of its atoms is too low, by up to about half where that atom is much the lighter. Reactants and products are each at their lowest found, and apart, from runs that aren't among those timed here. For a metal complex that any cycle doses, a whole silane, H2, O2, O3 and N2O, that is only among the forms in which it lands from the gas. Free molecules and solids were relaxed in rev-vdW-DF2 too, in cells and meshes of their own, and each method has one cutoff for them and the slab. Atoms count as bonded within 1.22 times the sum of their covalent radii plus 0.1 Å, and hollows of different stacking aren't told apart.", "search": "The learned potential PET-MAD began 18 scans and 40 guesses with the bonds half made, and refined the lowest, which it also tried at 24 other places. Another learned potential climbed from 32 copies of the lowest tops. DFT tried 2 of the lowest paths, and a lower one may exist. Moves between sites and conformers are taken to be faster than the step. One calculator jumped between all these structures, which is the likely cause of any warning on its trajectory's energy.", "known_errors": ["Against 15 barriers of small molecules on Ru, Rh, Ir and NiAl, derived from measurements (three are those of functionals that match molecular beams, one of them RPBE), the mean absolute error was 0.41 eV (46% of the mean size) in rev-vdW-DF2, 0.50 (55%) in r²SCAN+rVV10, 0.35 (39%) in optB88-vdW and 0.16 (18%) in RPBE. On average rev-vdW-DF2 put the 7 from the gas 0.56 eV (77%) too low, the 5 splittings on the surface 0.29 eV (31%) too low and the 3 recombinations 0.28 eV (22%) too high. In rev-vdW-DF2, 29 differences between them of over 0.2 eV (0.87 on average) were 58% off, and 86% had the right sign. So rev-vdW-DF2 missed our pass mark (0.2 eV and 25%, with differences under 50% off and 85% right in sign). RPBE met it. Trends between faces are barely tested. No measured case had a halogen, a precursor or a large ligand, or was on Mo or a silicide.", "A random 162 steps were searched again on PET-MAD alone, about three times as hard and from another seed. In rev-vdW-DF2 its top was over 0.1 eV lower (about 14% of a typical barrier) in 24, and that much higher in 11. Only 10 of the lower ones were converged saddles that lead to the products, and those were at most 0.5 eV lower.", "As a test of the program alone, VASP made r²SCAN+rVV10 single points on the same structures for 1099 steps of smaller fragments without spin. Its barriers differed from our DFT code's by a mean 0.004 eV (0.6% of their mean size), and by at most 0.03."], "outcome": "The top is a saddle that was converged on DFT's forces, with a negative curvature along its mode. DFT relaxations from its two sides gave the structures before and after it. Those could stop at 0.05 eV/Å, so either may be a shelf and no true minimum.", "top_above_the_reactants_eV": {"rev-vdW-DF2": 1.2, "r²SCAN+rVV10": 1.42, "optB88-vdW": 1.24, "RPBE": 1.67, "range": "0.47 eV, 34% of their mean size (0.22 eV without RPBE)"}, "top_above_the_free_molecule_eV": {"rev-vdW-DF2": -1.01, "r²SCAN+rVV10": -1.03, "optB88-vdW": -0.95, "RPBE": 0.85, "range": "1.88 eV, 196% of their mean size (0.08 eV without RPBE)", "signs": "differ, but only by RPBE's"}, "reaction_energy_eV": {"rev-vdW-DF2": -0.71, "r²SCAN+rVV10": -0.73, "optB88-vdW": -0.61, "RPBE": -0.35, "range": "0.38 eV, 63% of their mean size (0.12 eV without RPBE)", "signs": "agree"}, "rates": {"about": "By transition-state theory, at kT/h over the highest in free energy of the top and the two sides, with no tunnelling, diffusion or count of equivalent paths. Where two fragments meet, a constant is per site, and is to be multiplied by both coverages. The adsorbate's atoms vibrate harmonically on a rigid slab, with imaginary modes and those under 50 cm⁻¹ raised to that, which understates the entropy of what is loosely bound.", "°C": [200, 300, 400], "forward": {"rev-vdW-DF2_zero_point_change_to_the_top_eV": -0.13, "rev-vdW-DF2_prefactor_over_the_top_at_300_°C_per_s": "2.2e+13", "log10_rate_constant_per_s": {"rev-vdW-DF2": [1.8, 3.9, 5.4], "r²SCAN+rVV10": [-0.6, 2.0, 3.8], "optB88-vdW": [1.4, 3.6, 5.1], "RPBE": [-3.2, -0.2, 1.9], "range": [5.0, 4.1, 3.5], "range_without_RPBE": [2.4, 1.9, 1.6]}}, "backward": {"rev-vdW-DF2_zero_point_change_to_the_top_eV": -0.04, "rev-vdW-DF2_prefactor_over_the_top_at_300_°C_per_s": "4.1e+12", "log10_rate_constant_per_s": {"rev-vdW-DF2": [-7.3, -3.8, -1.3], "r²SCAN+rVV10": [-10.0, -6.0, -3.2], "optB88-vdW": [-6.7, -3.3, -0.9], "RPBE": [-8.5, -4.8, -2.2], "range": [3.3, 2.7, 2.3], "range_without_RPBE": [3.3, 2.7, 2.3]}}, "from_the_gas": {"about": "Of an ideal gas that is trapped at every collision, and then either leaves or takes this step, on 15 sites a nm².", "collisions_per_site_and_s_at_10_Pa": [5700.0, 5200.0, 4800.0], "log10_chance_per_collision": {"rev-vdW-DF2": [0.0, 0.0, 0.0], "r²SCAN+rVV10": [0.0, 0.0, 0.0], "optB88-vdW": [0.0, 0.0, 0.0], "RPBE": [-14.0, -12.4, -11.2], "range": [14.0, 12.4, 11.2], "range_without_RPBE": [0.0, 0.0, 0.0]}}}, "in_rev-vdW-DF2": {"apart": {"cyclo[CH(SiCl3)CHCHCHCH]*": "C to 1 Ni (×4)", "(Cp)*": "C to 1 Ni (×5)", "SiCl3*": "Si to 2 Ni; Cl to 1 Ni"}, "along_the_path": {"before": {"eV_against_the_top_on_the_structures_mesh": -0.6, "parting_Si2–C5_Å": 1.87, "bonded": "Cl to 1 Ni (×2); C to 1 Ni (×4)"}, "top": {"eV_against_the_top_on_the_structures_mesh": 0.0, "parting_Si2–C5_Å": 2.48, "bonded": "Cl to 1 Ni (×2); C to 1 Ni (×4)"}, "after": {"eV_against_the_top_on_the_structures_mesh": -0.93, "parting_Si2–C5_Å": 3.71, "bonded": "Cl to 1 Ni (×2); C to 1 Ni (×4)"}}, "at_the_top": {"bonds_to_the_slab_Å": {"Cl1–Ni(s)": [2.31], "Cl4–Ni(s)": [2.31], "C7–Ni(s)": [2.11], "C9–Ni(s)": [2.2], "C11–Ni(s)": [2.2], "C13–Ni(s)": [2.11]}, "own_bonds_Å": {"Cl1–Si2": 2.24, "Si2–Cl3": 2.1, "Si2–Cl4": 2.24, "C5–C7": 1.46, "C7–C9": 1.45, "C9–C11": 1.44, "C5–C13": 1.47, "C11–C13": 1.45}, "bader_charge_e": -0.6, "bader_charges_e": {"Cl1": -0.65, "Si2": 1.71, "Cl3": -0.7, "Cl4": -0.65, "C5": -0.11, "C7": -0.12, "C9": -0.13, "C11": -0.13, "C13": -0.12}, "work_function_eV": {"clean": 4.95, "with_it": 4.83}, "d_band_centre_of_the_bonded_atoms_when_clean_eV": -1.43, "largest_move_of_a_slab_atom_Å": 0.55, "wavenumbers_cm-1": "157i 44 57 63 64 88 105 115 154 167 195 203 213 254 313 324 339 473 545 547 596 641 714 719 784 819 904 943 979 1000 1043 1071 1192 1251 1276 1320 1320 2980 2992 3035 3054 3056", "structure_Å": "Cl1 0.00 0.00 2.35; Si2 -2.09 0.25 3.13; Cl3 -1.70 0.65 5.15; Cl4 -2.45 2.32 2.35; C5 -3.41 -1.15 1.56; H6 -2.77 -0.49 0.98; C7 -3.14 -2.59 1.59; H8 -2.20 -3.02 1.94; C9 -4.42 -3.26 1.78; H10 -4.53 -4.25 2.26; C11 -5.46 -2.27 1.78; H12 -6.44 -2.44 2.26; C13 -4.86 -0.97 1.59; H14 -5.34 -0.05 1.94; Ni(s) 0.46 0.25 0.09; Ni(s) -2.21 2.79 0.09; Ni(s) -2.63 -2.96 -0.42; Ni(s) -4.42 -4.64 0.06; Ni(s) -6.84 -2.34 0.06; Ni(s) -5.25 -0.47 -0.42"}}, "notes": ["cyclo[CH(SiCl3)CHCHCHCH]* is taken as it lands from the gas, with no full bond from its Si to the slab. A form with one may be much lower, and may be the one in which it lands on another face."], "run_times": ["a search for a fragment's poses with the learned potential PET-MAD (86 atoms): 861 s on 16 vCPUs (AMD EPYC).", "a search for a step's saddles with the learned potential PET-MAD (86 atoms): 1,155 s on 16 vCPUs (AMD EPYC).", "rev-vdW-DF2 search for a saddle and its ends in our DFT code, with the learned potential PET-MAD choosing the steps (86 atoms): 580 s on 16 vCPUs (AMD EPYC).", "rev-vdW-DF2 relaxation of a slab in our DFT code (72 atoms): 23 s on 16 vCPUs (AMD EPYC).", "rev-vdW-DF2 single point on a slab in our DFT code, with a search for lower electronic states, 3 runs (72 to 86 atoms): 17 to 343 s each on 16 vCPUs (AMD EPYC).", "r²SCAN+rVV10 single point on a slab in our DFT code, with a search for lower electronic states, 2 runs (72 to 86 atoms): 100 to 156 s each on 16 vCPUs (AMD EPYC).", "optB88-vdW single point on a slab in our DFT code, with a search for lower electronic states, 2 runs (72 to 86 atoms): 37 to 70 s each on 16 vCPUs (AMD EPYC).", "RPBE single point on a slab in our DFT code, with a search for lower electronic states, 2 runs (72 to 86 atoms): 30 to 37 s each on 16 vCPUs (AMD EPYC).", "searches for saddles and their ends with a learned potential, and not DFT (86 atoms): 32 s on one shared H100.", "rev-vdW-DF2 force constants of an adsorbate by finite differences in our DFT code, 3 runs (86 atoms): 337 to 521 s each on 16 vCPUs (AMD EPYC)."]}